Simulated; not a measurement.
{"formula": "Ir3Zn2", "space_group": "R-3m", "property": "plasma frequency and Fermi velocity", "method": {"name": "r²SCAN", "program": "The DFT code and BoltzTraP2 26.3.1", "known_error": "In our tests on 28 metals, its plasma frequencies missed the measured ones by 13% in the median and were mostly too high, most of all in the magnets Fe and FeSn, at 1.7 and 2.6 times the measured."}, "notes": ["BoltzTraP2 interpolated the bands from 299 irreducible k-points. The sums over the Fermi surface are at 300 K, without spin–orbit coupling. The plasma frequency is Drude's, unscreened. All electrons are taken to have one mean free path λ, which isn't calculated. Correlations that make electrons heavier are left out."], "values": {"plasma_frequency_eV": 5.19, "rms_fermi_velocity_1e5_m_per_s": 6.03, "resistivity_times_mean_free_path_1e-16_ohm_m2": 12.8, "lowest_plasma_frequency_eV": 2.44, "highest_plasma_frequency_eV": 6.11, "resistivity_times_mean_free_path_along_best_axis_1e-16_ohm_m2": 9.54, "resistivity_times_mean_free_path_along_worst_axis_1e-16_ohm_m2": 40.9}, "structure": {"cell": {"a": 2.746, "c": 31.96}, "sites": [["Ir", "3a", 0, 0, 0], ["Ir", "6c", 0, 0, 0.2008], ["Zn", "6c", 0, 0, 0.3995]], "relaxed_in": "r²SCAN", "starting_structure": "a calculated one from the Alexandria database"}, "ground_state": {"method": "r²SCAN", "program": "dft", "energy_above_hull_meV_per_atom": 50, "magnetic_order": "none"}, "notes_on_the_results": {"notes": ["The plasma frequency is 6.11 eV in the ab plane and 2.44 along c, with a root mean square of 5.19. On their own k-mesh, these sums have 0.39 states per eV and atom at the Fermi level.", "The resistivity times λ is 9.54 × 10⁻¹⁶ Ω m² in the ab plane and 40.9 along c, with a harmonic mean of 12.8."]}, "run_times": {"this_property": ["r²SCAN single point with band energies, 3 runs (5 atoms, 675 k-points): from 10 s (bands at 132 k-points) to 22 s (bands at 320 k-points) on 4 vCPUs (AMD EPYC), summing to 50 s.", "BoltzTraP2, band interpolation and Boltzmann transport, 2 runs (5 atoms, 8 bands): 11 s (132 irreducible k-points) and 13 s (299 irreducible k-points) on 4 vCPUs (AMD EPYC).", "Together these used 4.9 vCPU-minutes."]}}